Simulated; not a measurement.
{"formula": "C3H5N3O8", "space_group": "Cmc2_1", "property": "relaxed structure and formation energy", "method": {"name": "r²SCAN+rVV10", "program": "dft", "known_error": "On molecular and organic crystals with hydrogen in our tests, none with a Hubbard U, it put 14 formation energies 0.1 eV per atom below their measured enthalpies, and made volumes 5% too small, on average. Its competing phases and elements may have used any of our builds. Put on one zero, their energies agreed within 0.13 meV per atom in nine of ten, but about one magnetic run in fifty ended in another state."}, "notes": ["The hull is built from a list of measured and predicted phases of these elements, in the same method. Most of those were relaxed by a learned potential and then loosely by DFT, which in a few left the potential's cell as it was.", "The formation energy leaves out zero-point energy, which matters with so much hydrogen.", "The cohesive energy is relative to free atoms, and not to free molecules.", "An organic compound can lie far above the hull and still keep, since its bonds change only over high barriers.", "The groups are judged by their atoms' distances, and leave out bonds to metals.", "A label such as C1 counts that element's sites, in the structure's order.", "The formation energy is relative to graphite, H₂ molecules, O₂ molecules and N₂ molecules.", "Our list of phases has no other structure of this formula, so none was compared.", "In a crystal of molecules, the gap in r²SCAN+rVV10 was typically 35 to 45% narrower than by G₀W₀ in our tests."], "structure": {"cell": {"a": 13.913, "b": 9.367, "c": 5.669}, "sites": [["C", "4a", 0, 0.2282, 0], ["C", "8b", 0.088, 0.3018, 0.1023], ["H", "4a", 0, 0.1133, 0.0277], ["H", "8b", 0.0888, 0.4142, 0.054], ["H", "8b", 0.087, 0.2917, 0.2935], ["O", "4a", 0, 0.1443, 0.6097], ["O", "4a", 0, 0.3728, 0.6627], ["O", "8b", 0.1587, 0.0668, 0.2616], ["O", "8b", 0.177, 0.2497, 0.0093], ["O", "8b", 0.2088, 0.4064, 0.5618], ["N", "4a", 0, 0.2496, 0.7353], ["N", "8b", 0.2115, 0.1243, 0.1238]], "relaxed_in": "r²SCAN+rVV10", "before_relaxation": {"source": "a measured one from the Crystallography Open Database", "space_group": "Cmc2_1", "cell": {"a": 14.046, "b": 9.607, "c": 5.903}, "sites": [["C", "4a", 0, 0.2314, 0], ["C", "8b", 0.0875, 0.3011, 0.0994], ["H", "4a", 0, 0.1318, 0.0358], ["H", "8b", 0.0839, 0.4004, 0.0709], ["H", "8b", 0.0877, 0.2874, 0.2621], ["O", "4a", 0, 0.1504, 0.6264], ["O", "4a", 0, 0.3716, 0.6747], ["O", "8b", 0.1582, 0.0718, 0.2493], ["O", "8b", 0.1751, 0.2481, 0.0065], ["O", "8b", 0.2123, 0.4032, 0.5545], ["N", "4a", 0, 0.253, 0.7462], ["N", "8b", 0.2096, 0.1273, 0.116]]}}, "values": {"formation_energy_eV_per_atom": -0.293, "energy_above_hull_meV_per_atom": 747, "cohesive_energy_eV_per_atom": 4.08, "band_gap_eV": 4.05, "gap_is_direct": false, "least_direct_gap_eV": 4.09, "density_g_per_cm3": 1.9, "volume_Å3_per_atom": 9.72, "magnetic_order": "none", "covalent_groups_of_non_metals_per_formula_unit": {"C3H5N3O8": 1}, "dimensions_of_bonding": 0, "is_polar": true, "nearest_neighbours_Å": {"C–H": 1.09, "O–N": 1.2}, "neighbours": {"C1": "1 H at 1.09 Å, 1 N at 1.51 Å and 2 C at 1.52 Å", "C2": "2 H at 1.09 Å (110° apart), 1 O at 1.43 Å and 1 C at 1.52 Å (O–C–C 114°)", "H1, H2 and H3": "1 C at 1.09 Å", "O1, O2, O3 and O5": "1 N at 1.20 to 1.22 Å", "O4": "1 N at 1.43 Å and 1 C at 1.43 Å (N–O–C 114°)", "N1": "2 O at 1.22 Å (125° apart) and 1 C at 1.51 Å", "N2": "3 O (2 at 1.20 and 1 at 1.43 Å, the nearest two 131° apart)"}, "lowest_mixture_of_other_formulas": [{"formula": "CO2", "space_group": "Pa-3", "share_of_atoms": 0.421, "formation_energy_eV_per_atom": -1.384, "structure_is_from": "the Materials Project"}, {"formula": "H2O", "space_group": "R-3", "share_of_atoms": 0.263, "formation_energy_eV_per_atom": -1.067, "structure_is_from": "the Materials Project"}, {"formula": "NH4HCO3", "space_group": "Pccn", "share_of_atoms": 0.175, "formation_energy_eV_per_atom": -0.965, "structure_is_from": "the Materials Project"}, {"formula": "N2", "space_group": "P4_2/mnm", "share_of_atoms": 0.14, "formation_energy_eV_per_atom": -0.047, "structure_is_from": "the Materials Project"}], "energy_above_that_mixture_meV_per_atom": 747}, "measured": ["Measured at an unlisted temperature: a = 14.046 Å, b = 9.607 Å and c = 5.903 Å (Breiner et al., Acta Crystallographica E, 2013; COD 2237516). The relaxed volume is 7.2% smaller. In the measured cell, the relaxed fractional coordinates put every atom but H within 0.13 Å of its measured place, and every H within 0.19 Å. A measured place of H is often rough, above all where it was found with X-rays, which hardly see H and put it too near the atom that it is bonded to.", "Measured: volume 10.48 Å³/atom (293 K, diffraction)."], "notes_on_the_results": {"notes": ["DFT reaches this structure both by itself and after a learned potential has taken the relaxation's first steps. No distortion of lower symmetry was looked for, except any that an order of spins or orbitals brings, so the crystal may be unstable against one.", "Its volume ends 7% smaller than in the measured structure from which it began. The calculation leaves out thermal and zero-point expansion.", "The strongest bonds, judged by their lengths, form separate C₃H₅O₈N₃ groups, and the shortest contact between those is H–O at 2.37 Å. Between atoms other than H it is O–N at 2.82 Å.", "The relaxed crystal is itself among the listed phases, and the Materials Project or the COD lists a sample in its space group.", "No moments survive from a start with parallel spins.", "The band gap is indirect, from a point near k = (1, 0.07, 0.47) to the zone-boundary point k = (0, 0, 0.5). The least direct gap lies at the zone-boundary point k = (0, 0, 0.5). Here k is in the reciprocal axes of the conventional cell."]}, "run_times": {"relaxation_and_ground_state": ["The learned potential PET-MAD, first guess at the structure, which DFT may not use (38 atoms): 23 s on 4 vCPUs (AMD EPYC).", "r²SCAN+rVV10 single point, 2 runs (38 atoms, 24 k-points, spin-polarised): 9 to 11 s each on 16 vCPUs (AMD EPYC).", "r²SCAN+rVV10 relaxation, 3 runs (38 atoms): from 16 s (16 k-points, 11 steps) to 24 s (24 k-points, 14 steps) on 16 vCPUs (AMD EPYC), summing to 57 s.", "r²SCAN+rVV10 single point with band energies, 2 runs (38 atoms, 32 k-points): 13 s (bands at 31 k-points) and 19 s (bands at 59 k-points) on 16 vCPUs (AMD EPYC).", "Together these used 31 vCPU-minutes."]}}